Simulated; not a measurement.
{"formula": "CdSiAs2", "space_group": "I-42d", "property": "point defect", "of": {"defect": "As on Si's site"}, "method": {"name": "DD-RSH-CAM supercell at one k-point, with the atoms held where r²SCAN left them after a search in PBEsol, and corrected for its size", "program": "VASP 6.6.1, with our DFT code for the band gap and the permittivities, and pydefect 0.10.1 for the correction", "known_error": "This sort of defect wasn't checked systematically, but donors' levels deeper than 0.1 eV were 0.4 eV from measured ones on average, and anion vacancies' 0.2 eV."}, "notes": ["Charges from +1 to −3 were calculated, in a supercell of 48 atoms whose images lie 10.8 Å apart. There, at one mean-value k-point, away from Γ, VASP relaxed 18 defect structures with PBEsol, and then, with r²SCAN, the best at each charge that the defect held. A relaxation stops, often at its first step in the second functional, once it is predicted to gain under 4 meV more in the first or 8 meV in the second, and that gain is counted. One that runs out of steps may have up to 50 meV left. The size correction (after Kumagai and Oba) uses a static permittivity of 13.5 to 14.1 by axis.", "Only the nearest neighbours are listed, so longer bonds may be left out."], "caution": "Some of these results are doubtful; see the notes after them.", "values": {"host_band_gap_eV": 1.51, "stable_charges": [1, 0, -1], "transition_levels": [{"charges": "+1/0", "above_valence_band_eV": 1.16, "below_conduction_band_eV": 0.35}, {"charges": "0/-1", "above_valence_band_eV": 1.3, "below_conduction_band_eV": 0.21}]}, "structure": {"cell": {"a": 5.918, "c": 10.937}, "sites": [["Cd", "4a", 0, 0, 0], ["Si", "4b", 0, 0, 0.5], ["As", "8d", 0.2905, 0.25, 0.125]], "relaxed_in": "r²SCAN", "starting_structure": "a calculated one from the Materials Project"}, "ground_state": {"method": "r²SCAN", "program": "our DFT code", "energy_above_hull_meV_per_atom": 0, "magnetic_order": "none"}, "notes_on_the_results": {"notes": ["VASP then ran DD-RSH-CAM on three of the defect's structures and on the perfect cell, with the atoms held. Those are the states that were stable in r²SCAN or might become so, and the hybrid hasn't tested any other charge. The valence-band top is the perfect cell's highest level, moved by r²SCAN's step from its k-point to the true top, and the gap of 1.5 eV is DD-RSH-CAM's by our DFT code. DD-RSH-CAM's share of exact exchange falls from 100% at short range to 9% at long range, which is the inverse of the crystal's electronic permittivity, and is half way between at 0.4 Å.", "As the Fermi level rises through the gap, the defect's charge goes from +1 to 0, then −1. (+1/0) lies 1.16 eV above the valence-band top and 0.35 eV below the conduction-band bottom. (0/−1) lies 1.30 eV above the valence-band top and 0.21 eV below the conduction-band bottom.", "Counting from the valence-band top, the study from r²SCAN's energies, in HSE06's gap of 1.4 eV, has (+1/0) at 1.01 eV; (0/−1) at 1.23 eV. That puts (+1/0) 0.42 eV and (0/−1) 0.20 eV below HSE06's conduction-band bottom.", "At a charge of +1, it has 4 As at 2.46 Å, where Si had 4 As at 2.37 Å. At a charge of 0, with one unpaired electron and 75% of the atoms' spin on five As, it has 4 As at 2.49 to 2.52 Å, where Si had 4 As at 2.37 Å. At a charge of −1, it has 3 As at 2.44 to 2.47 Å, where Si had 4 As at 2.37 Å, and lies 1.5 Å off the site.", "The charge 0 is stable by only 0.07 eV, which is within this method's error, so it may not be stable at all.", "The remaining notes are on the crystal's structure and ground state.", "At its size, the gap in r²SCAN is typically 20 to 40% too narrow, by our tests, and can be under half the real one."]}, "run_times": {"this_property": ["Our DFT code, r²SCAN DFPT permittivity and Born charges with their ground state (8 atoms, 147 k-points, 147-point k-mesh for the density and further k-points of its own for the field's response): 89 s on 4 vCPUs (Intel Xeon 6975P-C).", "Our DFT code, RPA@r²SCAN dielectric matrix at one q-point with its ground state (8 atoms, 4 k-points, 799 empty bands, 150 eV screening cutoff): 10 s on 16 vCPUs (AMD EPYC).", "Our DFT code, DD-RSH-CAM single point (8 atoms, 75 k-points): 22 s on 16 vCPUs (AMD EPYC).", "Our DFT code, DD-RSH-CAM's screened stand-in single point with band energies (8 atoms, 75 k-points, bands at 4 k-points): 47 s on 16 vCPUs (AMD EPYC).", "Our DFT code, r²SCAN single point (8 atoms, 75 k-points): 4 s on 4 vCPUs (AMD EPYC).", "Our DFT code, HSE06 single point with band energies (8 atoms, 75 k-points, bands at 4 k-points): 55 s on 16 vCPUs (Intel Xeon).", "Our DFT code, r²SCAN single point with band energies (8 atoms, 5×5×5 k-mesh, bands at 4 k-points): 9 s on 4 vCPUs (AMD EPYC).", "Our DFT code, r²SCAN DFPT Γ-point phonons, permittivity and Born charges with their ground state (8 atoms, 147 k-points, 147-point k-mesh for the density and further k-points of its own for the field's response): 3.1 min on 4 vCPUs (Intel Xeon 6975P-C).", "pydefect, finite-size charge corrections, 21 runs: 2 to 3 s each on 4 vCPUs, summing to 43 s.", "Its runs, timed or not, include those on the perfect crystal, and the semilocal search for the defect's structures."]}}